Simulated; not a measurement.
{"series": "Gd on Cd's site in different crystals", "what_changes": "the host, in order of its band gap", "about": "These values are gathered from the members' own records, and the series may have further members that aren't given here. A pair of members is compared in the methods that have both. The methods disagree on it if two put it in opposite orders, each by more than any stated margin, and it's otherwise too close to tell if one is within that margin. Signs are counted likewise. A percentage is null where the mean size is within the margin. Agreement between methods doesn't show that they're right.", "quantities": [{"quantity": "the donor level, at which it stops being positive, in eV below the conduction-band bottom", "methods_and_checks": ["Each member is one guest atom in a supercell at one k-point, corrected for the cell's size, and usually by a larger cell in r²SCAN, which in narrow gaps has four. With VASP its structures were searched for in PBEsol and relaxed in r²SCAN, with rVV10 where that is named. The hybrids HSE06 and DD-RSH-CAM, in our DFT code, start mainly from those and from each other's, and r²SCAN's levels are set against HSE06's band edges, so the three aren't independent. Spin–orbit coupling is left out. Where an element has several sites, members may be on different ones. A value that isn't settled is left out, and the members' own records have further doubts. On 104 measured levels r²SCAN was 14% of the gap off on average, which passed our mark. It missed on 3d metals on a site and in Ge. On 105 measured levels HSE06 was 13% of the gap off on average, which passed our mark. It missed on 3d metals on a site, on interstitials and in Ge. On 98 measured levels DD-RSH-CAM was 16% of the gap off on average, which passed our mark. It missed on 3d metals on a site, on interstitials, in Ge, on single acceptors, on interstitial hydrogen and on 3d metals. The tests of the method as it's run here weren't blind: the calculation, and our rules for which values count, were refined after results on those cases had been seen, though nothing was fitted to them. In earlier blind tests against measurement, all three passed our mark on hydrogen and missed it on single donors, and r²SCAN passed it on 3d metals and missed it on single acceptors. A level in the gap is never negative, so the tally of signs says nothing here."], "members": [{"member": "CdSe (P6_3mc)", "note": "A hydrogen-like model gives it in each method. Its 4f electrons are held in the core.", "r²SCAN+rVV10": 0.02, "HSE06": 0.02, "DD-RSH-CAM": 0.02}, {"member": "CdTe (F-43m)", "note": "A hydrogen-like model gives it in each method. Its 4f electrons are held in the core.", "r²SCAN+rVV10": 0.01, "HSE06": 0.01, "DD-RSH-CAM": 0.01}, {"member": "CdS (F-43m)", "note": "A hydrogen-like model gives it in each method. Its 4f electrons are held in the core.", "r²SCAN": 0.03, "HSE06": 0.03, "DD-RSH-CAM": 0.03}, {"member": "CdS (P6_3mc)", "note": "A hydrogen-like model gives it in each method. Its 4f electrons are held in the core.", "r²SCAN+rVV10": 0.03, "HSE06": 0.03, "DD-RSH-CAM": 0.03}, {"member": "Mg3CdTe4 (P-43m)", "note": "A hydrogen-like model gives it in HSE06. It rests on a trapped carrier's orbital in r²SCAN+rVV10. Its 4f electrons are held in the core.", "r²SCAN+rVV10": 0.14, "HSE06": 0.04, "DD-RSH-CAM": 0.23}], "agreement": {"margin": 0.05, "all methods": {"on_each_member's_sign": {"agree": 0, "disagree": 0, "too_close_to_tell": 5}, "on_each_pair's_order": {"agree": 0, "disagree": 0, "too_close_to_tell": 10}}, "DD-RSH-CAM against HSE06": {"on_each_member's_sign": {"agree": 0, "disagree": 0, "too_close_to_tell": 5}, "on_each_pair's_order": {"agree": 0, "disagree": 0, "too_close_to_tell": 10}, "mean_difference": 0.038, "mean_absolute_difference_as_percent_of_the_mean_size": null, "mean_absolute_difference_in_changes_between_members_as_percent_of_their_mean_size": null}, "r²SCAN+rVV10 against HSE06": {"on_each_member's_sign": {"agree": 0, "disagree": 0, "too_close_to_tell": 4}, "on_each_pair's_order": {"agree": 0, "disagree": 0, "too_close_to_tell": 6}, "mean_difference": 0.025, "mean_absolute_difference_as_percent_of_the_mean_size": null, "mean_absolute_difference_in_changes_between_members_as_percent_of_their_mean_size": null}}}, {"quantity": "formation energy from the elements at 0 K, with the Fermi level in mid-gap, in eV", "methods_and_checks": ["The guest comes from its element at 0 K, and any atom that it replaces returns to its own, so no compound limits their chemical potentials. The Fermi level is in the middle of HSE06's gap, and each method has its own lowest charge there. The elements have r²SCAN's structures and magnetic orders in each method, but for weak moments and moves worth under 0.05 eV, and any change that r²SCAN found in a larger supercell is added in each. Unless it's noted otherwise, the r²SCAN and rev-vdW-DF2 values are VASP's, shifted by our DFT code's difference from it on single points in r²SCAN. The HSE06 value comes from the same code and supercells as its levels, with no dispersion forces. The rev-vdW-DF2 value comes from single points in VASP on r²SCAN's structures and spins, at each charge within 0.5 eV of the lowest in r²SCAN. HSE06's and rev-vdW-DF2's formation energies haven't been checked against measurements."], "members": [{"member": "CdSe (P6_3mc)", "note": "The 4f electrons of Gd are held in the core, in the metal too, which may move all these values alike by some tenths of an eV. Its 4f electrons are held in the core.", "r²SCAN+rVV10": -2.96, "HSE06": -2.92, "rev-vdW-DF2": -2.6}, {"member": "CdTe (F-43m)", "note": "The 4f electrons of Gd are held in the core, in the metal too, which may move all these values alike by some tenths of an eV. Its 4f electrons are held in the core.", "r²SCAN+rVV10": -1.83, "HSE06": -1.75, "rev-vdW-DF2": -1.48}, {"member": "CdS (F-43m)", "note": "The 4f electrons of Gd are held in the core, in the metal too, which may move all these values alike by some tenths of an eV. Its 4f electrons are held in the core.", "r²SCAN": -3.36, "HSE06": -3.37, "rev-vdW-DF2": -3.06}, {"member": "CdS (P6_3mc)", "note": "The 4f electrons of Gd are held in the core, in the metal too, which may move all these values alike by some tenths of an eV. Its 4f electrons are held in the core.", "r²SCAN+rVV10": -3.32, "HSE06": -3.3, "rev-vdW-DF2": -2.99}, {"member": "Mg3CdTe4 (P-43m)", "note": "The 4f electrons of Gd are held in the core, in the metal too, which may move all these values alike by some tenths of an eV. Its 4f electrons are held in the core.", "r²SCAN+rVV10": -1.63, "HSE06": -1.55, "rev-vdW-DF2": -1.28}], "agreement": {"margin": 0.1, "all methods": {"on_each_member's_sign": {"agree": 5, "disagree": 0}, "on_each_pair's_order": {"agree": 9, "disagree": 0, "too_close_to_tell": 1}}, "rev-vdW-DF2 against HSE06": {"on_each_member's_sign": {"agree": 5, "disagree": 0}, "on_each_pair's_order": {"agree": 9, "disagree": 0, "too_close_to_tell": 1}, "mean_difference": 0.296, "mean_absolute_difference_as_percent_of_the_mean_size": 11.5, "mean_absolute_difference_in_changes_between_members_as_percent_of_their_mean_size": 2.7}, "r²SCAN+rVV10 against HSE06": {"on_each_member's_sign": {"agree": 4, "disagree": 0}, "on_each_pair's_order": {"agree": 6, "disagree": 0}, "mean_difference": -0.055, "mean_absolute_difference_as_percent_of_the_mean_size": 2.3, "mean_absolute_difference_in_changes_between_members_as_percent_of_their_mean_size": 3.4}}}]}